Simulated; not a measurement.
{"film": "amorphous In₂O₃", "defect": "an oxygen vacancy", "method": "Plane-wave PAW DFT in VASP 6.6.1, with the potentials In_d, Ga_d_GW, Zn, O and H, at 450 eV, in a periodic amorphous cell of about 72 metal atoms, made self-consistent at the one k-point (¼, ¼, ¼). Each run begins with a rough one in PBEsol, which in a charged cell gives a BRMIX warning, as it starts from neutral atoms. Every run is a single point at a structure that r²SCAN relaxed in our DFT code, in a cell that a learned potential had quenched. A defect's structure is a minimum from a search about one site. It needn't be the lowest there, nor its charge the stable one. The cell has one defect for about 100 O, and a uniform background cancels any charge. Its O are matched to the perfect film's by the least movement, which also names any vacant site, and a distance from the defect is from the nearest of that site and its H. The O K edge is the absorption of X-rays by one O's 1s electron, in the dipole approximation, as the mean of three polarisations. The cell is made self-consistent, without spin, with a whole 1s electron or half of one taken from that O and from the cell, in the meta-GGA r²SCAN or LAK. With that density held, the empty levels are found at four special k-points. A line's energy is its level, plus the cost in total energy of the whole hole in the same functional, plus one constant for each method, which puts crystalline ZnO's highest peak at 537.6 eV, the median of seven published spectra, which span 1.1 eV. Lines are Gaussians, 1 eV wide at half height, and there are no vibrations or excitations of a second electron. Everything is for 528 to 548 eV. The edge is where the cross-section first reaches 0.25 Mb, the mean energy is weighted by it, and a peak is a maximum that stands out by 3% of the highest. An initial-state shift is the depth of r²SCAN's 1s level with no hole, less the mean in the perfect cell. For that, the levels of the half of the atoms that lie furthest from the defect are aligned with the perfect cell's. The O is the hydroxyl's, or at a vacancy the one within 4 Å whose level the vacancy changes most, up or down. It's compared with the O at the same site of the perfect film. A film's spectrum would be the mean over all its O. In, Ga and Zn count as bonded to O within 2.65, 2.35 and 2.5 Å, and to H within 2.45, 2.2 and 2.25, and H to O within 1.3.", "film's_making": "The film is modelled by 7 cubic, periodic and stoichiometric cells of 180 atoms, with no surface and no hydrogen of their own. A learned potential cooled each from a melt, at 30 K/ps from 1,900 to 700 K, at no pressure. Most compositions were cooled more slowly, but those like this one then tend to crystallise. 5 more of this film's cells were dropped for beginning to crystallise. r²SCAN relaxed the cells to zero pressure, though a cube keeps a shear stress of about 1 GPa, and aged them: it put a vacancy (neutral, and +2) or a proton at each O, or a hydride beside each metal atom, relaxed, undid that and relaxed again, and kept any form that was over 0.04 eV lower with no O–O or metal–metal bond. A wider search can still find lower ones. A sputtered or ALD film isn't made so, and its structure may differ.", "known_errors": "At three sites in r²SCAN with a whole hole, a 3×3×3 mesh in place of the four k-points changed the cross-section by 1% on average, and moved the edge and peaks by at most 0.1 eV, though a faint peak can come or go. No larger cell was tried, and no second code has repeated a spectrum.", "lab_check": "Six measured peaks of crystalline β-Ga₂O₃, In₂O₃ and Mg(OH)₂ were compared with our nearest ones. On the scale that we had fixed beforehand, from the highest peaks of ZnO and MgO, r²SCAN's with a whole hole were 1.0 eV off on average, or 30% of the peaks' spacing, which misses our bar of 15%. That matched different peaks of MgO, so after seeing the spectra we set the scale here on ZnO alone. On it the miss is 0.5 eV (15%) with a whole hole in either functional, which is no fresh test. Half a hole does as well on the oxides, but gives no separate first peak in the hydroxide. The heights weren't checked, and we found no measured spectrum of a film like these or of a defect.", "series": "O K edges: oxygen vacancies in amorphous In₂O₃", "cell": {"name": "cell 7, site 129", "atoms_with_no_defect": "In72 O108", "side_Å": 13.59, "film's_density_g/cm³": 6.77}, "charge": "0", "metals_about_the_vacant_site_in_the_perfect_film": "In4", "atoms_within_4_Å_of_the_defect_or_described_below,_by_their_numbers_in_this_cell,_xyz_in_Å": "the vacant site: 0.00 0.00 0.00; In 11: -1.33 -0.30 1.33; In 55: -0.99 -0.56 -1.67; In 31: 1.72 1.41 -0.86; In 13: 1.25 -2.10 0.19; O 116: 0.54 0.64 -2.37; O 145: 0.26 -1.82 1.97; O 76: 2.63 -0.63 -0.45; O 169: 2.09 1.45 1.21; O 139: 0.16 -2.37 -1.54; O 150: -1.12 1.56 2.36; O 75: 0.48 3.19 -0.68; O 161: -2.40 1.23 -1.94; O 175: -2.91 -1.44 -1.32; In 24: -1.50 3.02 -1.27; In 2: 0.93 2.16 2.73; O 144: -3.40 0.47 1.17; In 60: 3.74 0.08 1.27", "about_this_form": ["In r²SCAN this form's highest filled level lies over the conduction edge or within 0.3 eV of it, so in a larger cell the band may take its electrons."], "O": "atom 116", "is": "the most changed O within 4 Å", "neighbours_(and_how_many_O_each_metal_has)": "In at 2.06 Å (5 O), In at 2.07 Å (5 O), In at 2.07 Å (6 O)", "from_the_defect_Å": 2.51, "in_the_perfect_film": "In at 2.01 Å (6 O), In at 2.05 Å (6 O), In at 2.11 Å (6 O)", "moved_from_there_Å": 0.21, "initial-state_shift_in_r²SCAN_eV": -0.03, "of_which_the_change_from_the_perfect_film_eV": 0.49, "absorption_in_the_perfect_film": {"cross-section_in_Mb_at_every_0.5_eV_from_528_eV": {"r²SCAN, whole hole": "0.00 0.00 0.00 0.00 0.02 0.07 0.16 0.28 0.41 0.50 0.64 0.84 0.88 0.75 0.64 0.61 0.65 0.71 0.69 0.66 0.67 0.71 0.81 0.87 0.79 0.59 0.44 0.35 0.33 0.35 0.34 0.29 0.27 0.26 0.26 0.30 0.32 0.33 0.33 0.35 0.36", "r²SCAN, half a hole": "0.00 0.00 0.01 0.02 0.06 0.11 0.19 0.29 0.39 0.47 0.64 0.82 0.89 0.84 0.75 0.68 0.73 0.76 0.74 0.74 0.74 0.83 0.99 1.12 1.04 0.83 0.61 0.49 0.48 0.46 0.38 0.34 0.33 0.31 0.33 0.36 0.36 0.35 0.37 0.39 0.38", "LAK, whole hole": "0.00 0.00 0.00 0.01 0.02 0.08 0.17 0.29 0.41 0.47 0.61 0.81 0.88 0.78 0.69 0.66 0.66 0.67 0.64 0.62 0.63 0.67 0.77 0.81 0.72 0.56 0.42 0.35 0.33 0.35 0.34 0.29 0.27 0.25 0.26 0.30 0.33 0.33 0.33 0.34 0.34"}, "peaks_in_eV_(and_Mb)": {"r²SCAN, whole hole": "533.8 (0.89), 536.6 (0.71), 539.5 (0.87), 542.6 (0.36)", "r²SCAN, half a hole": "533.9 (0.89), 539.6 (1.12)", "LAK, whole hole": "533.9 (0.88), 539.4 (0.81)"}, "edge_eV": {"r²SCAN, whole hole": 531.4, "r²SCAN, half a hole": 531.32, "LAK, whole hole": 531.34}, "mean_energy_eV": {"r²SCAN, whole hole": 538.37, "r²SCAN, half a hole": 538.58, "LAK, whole hole": 538.34}}, "absorption_with_the_defect": {"cross-section_in_Mb_at_every_0.5_eV_from_528_eV": {"r²SCAN, whole hole": "0.00 0.00 0.00 0.01 0.03 0.06 0.14 0.35 0.67 0.86 0.80 0.68 0.62 0.57 0.53 0.55 0.65 0.75 0.74 0.70 0.70 0.68 0.69 0.72 0.70 0.59 0.47 0.39 0.31 0.28 0.32 0.33 0.31 0.28 0.28 0.31 0.32 0.33 0.36 0.38 0.38", "r²SCAN, half a hole": "0.00 0.00 0.01 0.03 0.06 0.10 0.22 0.42 0.70 0.84 0.84 0.78 0.72 0.65 0.59 0.63 0.73 0.81 0.81 0.83 0.83 0.81 0.85 0.91 0.91 0.77 0.64 0.49 0.40 0.40 0.40 0.37 0.33 0.32 0.35 0.35 0.36 0.38 0.40 0.42 0.42", "LAK, whole hole": "0.00 0.00 0.00 0.01 0.03 0.07 0.16 0.38 0.68 0.82 0.74 0.66 0.61 0.57 0.55 0.59 0.68 0.72 0.69 0.66 0.66 0.64 0.67 0.69 0.65 0.55 0.44 0.38 0.31 0.28 0.32 0.32 0.30 0.28 0.28 0.31 0.32 0.34 0.37 0.38 0.38"}, "peaks_in_eV_(and_Mb)": {"r²SCAN, whole hole": "532.6 (0.86), 536.7 (0.76), 539.5 (0.72), 543.3 (0.34)", "r²SCAN, half a hole": "532.7 (0.85), 539.7 (0.93)", "LAK, whole hole": "532.5 (0.82), 536.5 (0.72), 539.4 (0.69), 543.3 (0.33)"}, "edge_eV": {"r²SCAN, whole hole": 531.31, "r²SCAN, half a hole": 531.1, "LAK, whole hole": 531.24}, "mean_energy_eV": {"r²SCAN, whole hole": 538.3, "r²SCAN, half a hole": 538.38, "LAK, whole hole": 538.28}}, "change_from_the_perfect_film_eV": {"edge": {"r²SCAN, whole hole": -0.08, "r²SCAN, half a hole": -0.21, "LAK, whole hole": -0.1}, "mean energy": {"r²SCAN, whole hole": -0.07, "r²SCAN, half a hole": -0.2, "LAK, whole hole": -0.06}}, "run_times": ["r²SCAN ground state, with core levels and field gradients, in VASP, 2 runs (179 to 180 atoms): 506 to 774 s each on 16 vCPUs (AMD EPYC, Intel Xeon).", "r²SCAN single point with a core hole, and its absorption at that density, in VASP, 2 runs (179 to 180 atoms): 2,355 to 2,524 s each on 16 vCPUs (AMD EPYC, Intel Xeon).", "r²SCAN single point with half a core hole, and its absorption at that density, in VASP, 2 runs (179 to 180 atoms): 2,126 to 2,936 s each on 16 vCPUs (AMD EPYC, Intel Xeon).", "LAK single point with a core hole, and its absorption at that density, in VASP, 2 runs (179 to 180 atoms): 2,324 to 2,614 s each on 16 vCPUs (Intel Xeon).", "LAK ground state, with core levels and field gradients, in VASP, 2 runs (179 to 180 atoms): 838 to 981 s each on 16 vCPUs (AMD EPYC, Intel Xeon)."]}